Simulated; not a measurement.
{"formula": "K2ThSb2O6", "space_group": "P-3m1", "property": "band gap", "method": {"name": "HSE06, without phonons or spin–orbit coupling, but for the values that name the coupling", "program": "dft", "known_error": "In our tests on crystals other than halides to which it gave 4 to 6 eV, HSE06 missed 14 measured band gaps by 0.4 eV on average, nearly always too narrow, and 28 edges of absorption by as much, either way."}, "notes": ["The change that spin–orbit coupling makes to the gap is from HSE06 made self-consistent with it."], "structure": {"cell": {"a": 6.148, "c": 7.07}, "sites": [["K", "2d", "1/3", "2/3", 0.1547], ["Th", "1a", 0, 0, 0], ["Sb", "2d", "1/3", "2/3", 0.6755], ["O", "6i", 0.179, 0.821, 0.8202]], "relaxed_in": "r²SCAN+rVV10", "starting_structure": "a calculated one from the Alexandria database"}, "values": {"band_gap_eV": 4.42, "gap_type": "indirect", "valence_top_at": "L", "conduction_bottom_at": "K", "least_direct_gap_eV": 4.68, "least_direct_gap_at": "L", "band_gap_with_spin_orbit_eV": 4.39, "least_direct_gap_with_spin_orbit_eV": 4.58}, "ground_state": {"method": "r²SCAN+rVV10", "program": "dft", "energy_above_hull_meV_per_atom": 85, "band_gap_eV": 3.63, "band_gap_with_spin_orbit_eV": 3.6, "magnetic_order": "none"}, "notes_on_the_results": {"notes": ["The remaining notes are on the crystal's structure and ground state.", "The crystal's relaxation began in space group C2/m with 11 atoms in the primitive cell, and ended within 0.03 Å of the higher symmetry of space group P-3m1."]}, "run_times": {"this_property": ["HSE06 single point with band energies, 3 runs (11 atoms): from 13 s (18 k-points, bands at 1 k-point) to 23 s (3×3×3 k-mesh, bands at 8 k-points) on 16 vCPUs (Intel Xeon), summing to 50 s.", "HSE06+SOC single point with band energies (11 atoms, 18 k-points, bands at 1 k-point): 59 s on 16 vCPUs (Intel Xeon).", "Together these used 29 vCPU-minutes."]}}